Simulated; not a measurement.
{"formula": "CdSbO2F", "space_group": "P2_1/m", "property": "spin–orbit splittings at the band edges", "method": {"name": "r²SCAN with spin–orbit coupling", "program": "dft", "known_error": "In our tests on 11 semiconductors with no atom heavier than tellurium, r²SCAN's split-off energies were typically 5% under the measured ones (in Carrier and Wei, arXiv:cond-mat/0403409), while its gaps are usually too narrow, and its spin splittings have had only one test against measurement (Sakano et al., arXiv:1205.3005)."}, "notes": ["The bands, and so the gap, were made self-consistent with spin–orbit coupling, with no atom moved.", "The crystal has an inversion, which with time reversal keeps every level twofold, so no band's spins are split.", "Coordinates of k are in the reciprocal axes of the conventional cell.", "The remaining notes are on the crystal's structure and ground state.", "The gap in r²SCAN+rVV10 is typically 20 to 30% too narrow, by our tests."], "structure": {"cell": {"a": 5.238, "b": 3.945, "c": 7.407, "beta": 96}, "sites": [["Cd", "2e", 0.2077, 0.25, 0.4179], ["Sb", "2e", 0.1992, 0.25, 0.8881], ["O", "2e", 0.9512, 0.25, 0.0878], ["O", "2e", 0.9723, 0.25, 0.6606], ["F", "2e", 0.6032, 0.25, 0.3662]], "relaxed_in": "r²SCAN+rVV10", "starting_structure": "a calculated one from the Alexandria database"}, "values": {"r²SCAN_gap_without_the_coupling_eV": 2.59, "r²SCAN_gap_with_the_coupling_eV": 2.59, "valence_top_at": "Γ", "conduction_bottom_at": "near k = (0.08, 0, −0.29)", "valence_spin_splitting_meV": 0, "valence_spin_splitting_coefficient_α_eV_Å": 0, "conduction_spin_splitting_meV": 0, "conduction_spin_splitting_coefficient_α_eV_Å": 0}, "ground_state": {"method": "r²SCAN+rVV10", "program": "dft", "energy_above_hull_meV_per_atom": 11, "magnetic_order": "none"}, "notes_on_the_results": {"notes": ["Without the coupling, neither edge is a threefold level that lies clear of the other bands, so no split-off energy is given."]}, "run_times": {"this_property": ["r²SCAN single point, 2 runs (10 atoms): 10 s (60 k-points) and 11 s (252 k-points) on 4 vCPUs.", "r²SCAN single point with band energies, 3 runs (10 atoms, 60 k-points): from 7 s (bands at 20 k-points) to 14 s (bands at 127 k-points) on 4 vCPUs (AMD EPYC), summing to 28 s.", "r²SCAN+SOC single point with band energies (10 atoms, 60 k-points, with a search for the band edges over many further k-points): 10 s on 16 vCPUs (AMD EPYC).", "Together these used 5.9 vCPU-minutes."]}}